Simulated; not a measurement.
{"step": "Co(CO)4* → Co(CO)3* + CO*", "covered_by": "CH3*, 6 in the cell, or 5.1 a nm²", "face": "CoSi(100)", "about": "Part of a network of reactions for the thermal atomic layer deposition of CoSi on itself. The slab was cut from the crystal at rev-vdW-DF2's lattice (a = 4.419 Å), and is 7.5 Å thick, with its lowest 50% of atoms held and Co and Si outermost. In rev-vdW-DF2 it had the lowest surface energy, by only 1 to 3%, of 29 endings of 6 low-index faces that aren't polar, each in its smallest cell, at chemical potentials midway between those of the film's equilibria with its two neighbouring solids. In rev-vdW-DF2's tests of this slab with Cl, CO and an adatom, a finer k-mesh than the energies' moved an energy of adsorption by up to 0.008 eV (0.5%), a wider cell (where the site was the same) by 0.005 eV (0.3%), and more held layers by 0.01 eV (0.7%), where the percentages are of those energies' mean size. The clean slab has no moment in rev-vdW-DF2, but r²SCAN+rVV10 has a magnetic state that is 20 meV an atom lower, which isn't used.", "method": "Plane-wave PAW DFT in our DFT code. rev-vdW-DF2 made the structures and vibrations, from starts that learned potentials proposed, and r²SCAN+rVV10, optB88-vdW and RPBE are single points on those structures. optB88-vdW is close kin to rev-vdW-DF2, so their agreement shows little. RPBE has no dispersion, so it binds large fragments too weakly, to the slab and to each other. A star marks what is adsorbed. Energies are electronic, with no zero-point energy unless they say so. PET-MAD ran with D3 dispersion. The slab is Co48Si48, with its lowest 48 atoms held, in a cell of 1.17 nm² by 25 Å, with a dipole correction. Its k-mesh is 2×2 shifted for structures and 3×3 for energies, which are extrapolated from a Gaussian smearing of 0.2 eV. Each energy had a search for lower electronic states. rev-vdW-DF2's also tested for a magnet, and the other methods have spin only where it found one. In a bond or a structure the slab's atoms are marked (s) and the layer's (l), and z is from the slab's highest atom under the layer alone. Atoms count as bonded within 1.22 times the sum of their covalent radii plus 0.1 Å, and hollows of different stacking aren't told apart. Wavenumbers are with the slab held still, so by the reduced mass the stretch of a bond to one of its atoms is too low, by up to about half where that atom is much the lighter. The layer is held still too, so the stretch of a heavy atom's bond to one of its light atoms can be several times too low. The layer's copies are spectators, and whatever the equation names is added to them. Every structure has that same count, which stay whole on the slab but are arranged anew, and its energy is taken against the layer alone, as its own search arranged it, which needn't be the lowest way. What is added can squeeze the spectators into the rest of a small cell, which can cost more than on a wide face at this coverage. Only a metal atom that is added, bare or in a complex, may bond to spectators, and not if one of its ligands is their like. Any other bond to one counts as another species, and so as another step. Whether such a layer would form, or last at a process's temperature, isn't tested here. Each reactant and product is at its lowest found, in a cell of its own with the whole layer. But Co(CO)4* was sought by landing the free molecule, so a lower form may lie behind a barrier. A path may pass through such a form, and the values still count from the given one.", "the_layer_alone_in_rev-vdW-DF2": {"copies_by_their_bonds": {"C to 1 Co and 1 Si; H to 1 Co": 6}}, "search": "The learned potential PET-MAD began 18 scans and 40 guesses with the bonds half made, tried tops in 112 further arrangements of the spectators, and refined the lowest. DFT tried 3 of its lowest paths, and a lower one may exist. Moves between sites, of the spectators too, are taken to be faster than the step.", "known_errors": ["Against 15 barriers of small molecules on Ru, Rh, Ir and NiAl, derived from measurements (three are those of functionals that match molecular beams, one of them RPBE), the mean absolute error was 0.41 eV (46% of the mean size) in rev-vdW-DF2, 0.50 (55%) in r²SCAN+rVV10, 0.35 (39%) in optB88-vdW and 0.16 (18%) in RPBE. On average rev-vdW-DF2 put the 7 from the gas 0.56 eV (77%) too low, the 5 splittings on the surface 0.29 eV (31%) too low and the 3 recombinations 0.28 eV (22%) too high. In rev-vdW-DF2, 29 differences between them of over 0.2 eV (0.87 on average) were 58% off, and 86% had the right sign. So rev-vdW-DF2 missed our pass mark (0.2 eV and 25%, with differences under 50% off and 85% right in sign). RPBE met it. Trends between faces are barely tested. No measured case had a halogen, a precursor or a large ligand, or was on Mo or a silicide.", "In all 26 whole reactions that were checked against tabulated enthalpies (of metal halides, carbonyls and RuO₄), all four methods put the way from the gaseous precursor to the film too far uphill, by a mean 1.6 to 1.9 eV a molecule (47% to 57% of the mean size). Their spread doesn't show this error, and how it's shared among the steps is unknown.", "That check is of clean faces. Among spectators only two values were checked, water's binding among O on Ru and CO's barrier to burning among O on Rh (with 0.44 of a layer, against the measured 0.5), and the mean absolute error was 0.18 eV (20% of the mean size) in rev-vdW-DF2, 0.33 (37%) in r²SCAN+rVV10, 0.18 (21%) in optB88-vdW and 0.27 (30%) in RPBE. These are too few for a pass.", "A lower arrangement may exist. A fragment that is no step's reactant has seldom had such a start.", "Of 161 random states and tops on covered faces, a search twice as long from another seed found one lower by over 0.1 eV for 29 (18%), by 1.12 eV at most, and only a higher one for 25. It found one for 1 of the 2 that had none.", "In 14 random cases with no spin in the narrower cells, VASP's r²SCAN+rVV10 gave the saddles' heights over their two ends within 0.008 eV of this program's on average (1.0% of their mean size), and 0.04 eV at worst."], "outcome": "In DFT a rough band between a minimum of the reactants and one of the products showed no saddle above both, so the top is the highest minimum on it.", "top_above_the_reactants_eV": {"covered": {"rev-vdW-DF2": 0.04, "r²SCAN+rVV10": -0.03, "optB88-vdW": 0.12, "RPBE": 0.18, "range": "0.21 eV, of values near zero (0.15 eV without RPBE)"}}, "top_above_the_free_molecule_eV": {"covered": {"rev-vdW-DF2": -2.23, "r²SCAN+rVV10": -2.19, "optB88-vdW": -2.33, "RPBE": -0.25, "range": "2.08 eV, 119% of their mean size (0.14 eV without RPBE)", "signs": "agree"}, "clean": {"rev-vdW-DF2": -2.81, "r²SCAN+rVV10": -3.01, "optB88-vdW": -2.76, "RPBE": -1.41}}, "rise_of_the_top_from_the_clean_face_eV": {"rev-vdW-DF2": 0.58, "r²SCAN+rVV10": 0.83, "optB88-vdW": 0.42, "RPBE": 1.16, "range": "0.74 eV, 99% of their mean size (0.41 eV without RPBE)", "signs": "agree"}, "entrance": "PET-MAD pressed the molecule through the layer onto the slab and lifted it off in several ways, and DFT relaxed only the highest point of the lowest one or two, with the height of its centre held and springs that keep its bonds from stretching far, which can raise it. A point whose layer then moved by over 0.8 Å is passed over, so the easiest way in may be lower. It lay 4.6 Å from the slab, and at -0.20 eV against the free molecule in rev-vdW-DF2. So no clear barrier over the gas was seen, but the potential may hide one further in. The layer moved by up to 0.3 Å in that relaxation, so a point further in may lie higher.", "rates": {"about": "By transition-state theory, at kT/h over the highest in free energy of the top and the two sides, with no tunnelling, diffusion or count of equivalent paths. Where two fragments meet, a constant is per site, and is to be multiplied by both coverages. The adsorbate's atoms vibrate harmonically on a rigid slab, with imaginary modes and those under 50 cm⁻¹ raised to that, which understates the entropy of what is loosely bound. They leave out the layer's own vibrations and the entropy of its arrangements. The products apart have no energy here, so no rise to them is counted.", "°C": [200, 300, 400], "forward": {"rev-vdW-DF2_zero_point_change_to_the_top_eV": -0.02, "rev-vdW-DF2_prefactor_over_the_top_at_300_°C_per_s": "4.8e+12", "log10_rate_constant_per_s": {"rev-vdW-DF2": [12.4, 12.5, 12.6], "r²SCAN+rVV10": [13.0, 13.1, 13.1], "optB88-vdW": [11.5, 11.8, 12.0], "RPBE": [11.0, 11.3, 11.6], "range": [2.0, 1.8, 1.5], "range_without_RPBE": [1.5, 1.3, 1.1]}}, "from_the_gas": {"about": "Of an ideal gas that is trapped at every collision, and then either leaves or takes this step, on 15 sites a nm². It assumes a free way to where the path begins, which may be a ready hole in the layer, so the real chance may be orders of magnitude lower.", "collisions_per_site_and_s_at_10_Pa": [6200.0, 5600.0, 5200.0], "log10_chance_per_collision_if_the_way_in_is_free": {"rev-vdW-DF2": [0.0, 0.0, 0.0], "r²SCAN+rVV10": [0.0, 0.0, 0.0], "optB88-vdW": [0.0, 0.0, 0.0], "RPBE": [-4.5, -4.8, -4.9], "range": [4.5, 4.8, 4.9], "range_without_RPBE": [0.0, 0.0, 0.0]}}}, "in_rev-vdW-DF2": {"apart": {"Co(CO)4*": "Co to 1 Co and 1 Si; C to 1 Co"}, "along_the_path": {"before": {"eV_against_the_top_on_the_structures_mesh": 0.0, "parting_Co1–C6_Å": 2.12, "bonded": "Co to 1 Co and 2 Si; C to 1 Co; C to 1 Co and 1 Si; O to 1 Co"}, "top": {"eV_against_the_top_on_the_structures_mesh": 0.0, "parting_Co1–C6_Å": 2.12, "bonded": "Co to 1 Co and 2 Si; C to 1 Co; C to 1 Co and 1 Si; O to 1 Co"}, "after": {"eV_against_the_top_on_the_structures_mesh": -1.39, "parting_Co1–C6_Å": 3.38, "bonded": "Co to 2 Co and 2 Si; C to 1 Co (×2)"}}, "at_the_top": {"bonds_to_the_slab_Å": {"Co1–Si(s)": [2.45, 2.82], "Co1–Co(s)": [2.54], "C6–Co(s)": [1.79], "C8–Co(s)": [2.05], "C8–Si(s)": [2.42], "O9–Co(s)": [2.12]}, "own_bonds_Å": {"Co1–C2": 1.76, "C2–O3": 1.16, "Co1–C4": 1.77, "C4–O5": 1.15, "Co1–C6": 2.12, "C6–O7": 1.18, "Co1–C8": 1.84, "C8–O9": 1.21}, "bader_charge_e": -0.82, "bader_charges_e": {"Co1": 0.47, "C2": 0.88, "O3": -1.12, "C4": 0.96, "O5": -1.11, "C6": 0.75, "O7": -1.13, "C8": 0.59, "O9": -1.1}, "work_function_eV": {"the_layer_alone": 3.96, "with_it": 5.01}, "wavenumbers_cm-1": "27 56 73 86 104 111 124 149 180 185 234 316 325 345 382 429 440 467 480 513 524 538 560 1637 1802 1958 2008", "to_the_nearest_spectators_Å": ["O7–H(l) 2.34", "O9–H(l) 2.43", "O3–H(l) 2.57"], "structure_Å": "Co1 0.00 0.00 1.88; C2 1.14 -1.01 2.76; O3 1.77 -1.68 3.46; C4 -0.84 0.71 3.27; O5 -1.38 1.07 4.22; C6 0.72 1.99 1.66; O7 0.99 2.77 2.49; C8 -1.55 -0.92 1.50; O9 -2.56 -1.36 1.98; Si(s) -1.15 0.04 -0.69; Si(s) 1.46 -0.62 0.01; Co(s) 0.50 1.55 -0.07; Co(s) -2.60 -1.61 -0.12; H(l) 3.29 2.37 2.36; H(l) -4.44 0.14 2.28; H(l) 3.52 -1.96 1.59"}}, "notes": ["The clean face's top is no saddle."], "doubts": ["Some of these results are doubtful; see the notes after them."], "notes_on_the_results": {"doubts": ["Co(CO)4* has a pose 0.96 eV lower in rev-vdW-DF2 that counts as broken, though its Co–C distance is only 2.57 Å, so its energy depends on where a bond is taken to end.", "In rev-vdW-DF2 2 of 6 starts of Co(CO)4* didn't stay as they were. The lowest of those became Co(CO)2* + 2 CO*, 1.25 eV below the given state, which may be short-lived.", "On PET-MAD 8 of 56 starts of Co(CO)4* broke up, so it may split where it reaches the slab, as most of those starts put it in a ready hole in the layer. Its state is only the lowest that stayed whole.", "Another path has a saddle in rev-vdW-DF2, at +0.09 eV from this top."]}, "run_times": ["a search for a fragment's layers with the learned potential PET-MAD (168 atoms): 8,293 s on 16 vCPUs (AMD EPYC).", "anneals by molecular dynamics, and relaxations with a learned potential, and not DFT (120 atoms): 136 s on one shared H100.", "relaxations with a learned potential, and not DFT (120 atoms): 1 s on one shared H100.", "rev-vdW-DF2 relaxation of a slab in our DFT code, 4 runs (120 atoms): 82 to 116 s each on 16 vCPUs (AMD EPYC).", "rev-vdW-DF2 single point on a slab in our DFT code, with a search for lower electronic states, 3 runs (120 to 129 atoms): 30 to 447 s each on 16 vCPUs (AMD EPYC).", "a search for a fragment's poses with the learned potential PET-MAD (105 atoms): 2,610 s on 16 vCPUs (AMD EPYC).", "a search for a step's saddles with the learned potential PET-MAD, 2 runs (105 to 129 atoms): 3,470 to 4,086 s each on 16 vCPUs (AMD EPYC).", "a search for a fragment's poses among spectators with the learned potential PET-MAD (129 atoms): 2,611 s on 16 vCPUs (Intel Xeon).", "rev-vdW-DF2 search for a saddle and its ends in our DFT code, with the learned potential PET-MAD choosing the steps (129 atoms): 2,378 s on 16 vCPUs (AMD EPYC).", "r²SCAN+rVV10 single point on a slab in our DFT code, with a search for lower electronic states, 2 runs (120 to 129 atoms): 168 to 191 s each on 16 vCPUs (AMD EPYC).", "optB88-vdW single point on a slab in our DFT code, with a search for lower electronic states, 2 runs (120 to 129 atoms): 55 to 64 s each on 16 vCPUs (AMD EPYC).", "RPBE single point on a slab in our DFT code, with a search for lower electronic states, 2 runs (120 to 129 atoms): 51 to 57 s each on 16 vCPUs (AMD EPYC).", "rev-vdW-DF2 force constants of an adsorbate by finite differences in our DFT code, 2 runs (129 atoms): 550 to 731 s each on 16 vCPUs (AMD EPYC, Intel Xeon)."]}